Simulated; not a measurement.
{"formula": "YbPd2Al3", "space_group": "P6/mmm", "property": "electric field gradients and quadrupole couplings", "method": {"name": "r²SCAN", "program": "our DFT code", "known_error": "In our tests on 74 crystals, none a known magnet or with a U, 83 quadrupole couplings lay typically 10% from the measured ones, but small ones can be far off, and in four salts with nearly degenerate d orbitals Fe's Mössbauer splittings were mostly 1.6 to 3 times too large."}, "notes": ["The gradients are for atoms at rest. Vzz is the tensor's principal value of largest size. A coupling is the size of eQVzz/h, for the isotope's tabulated quadrupole moment Q (Stone, IAEA, INDC(NDS)-0833, 2021). A site's number counts its element's sites in the structure's order.", "Spin–orbit coupling is left out, which can move the gradients at and beside Yb. In our tests it moved some heavy elements' by next to nothing, and Bi's in Bi₂Se₃ by over half.", "The gradient at Pd is what is left of large parts that cancel. In our repeats of gradients over 0.3 × 10²¹ V/m² that passed our other checks, our DFT code's and VASP's sizes differed by over a quarter at 3 of 36 sites of Pd and 12 of 55 of Pt.", "The remaining notes are on the crystal's structure and ground state.", "r²SCAN binds trivalent Yb too weakly, by about 0.6 eV for each Yb atom beyond its usual error, and divalent YbCl₂ by 0.4, in our tests against measurement. It also puts Yb's filled 4f levels too high, which narrows the gap of a compound of divalent Yb or closes it."], "caution": "Some of these results are doubtful; see the notes after them.", "structure": {"cell": {"a": 9.295, "c": 4.237}, "sites": [["Yb", "1a", 0, 0, 0], ["Yb", "2d", "1/3", "2/3", 0.5], ["Pd", "6l", 0.184, 0.368, 0], ["Al", "3f", 0.5, 0, 0], ["Al", "6k", 0.3042, 0, 0.5]], "relaxed_in": "r²SCAN", "starting_structure": "a measured one from the Crystallography Open Database"}, "values": {"sites": {"Yb1": {"Vzz_1e21_V_per_m2": null}, "Yb2": {"Vzz_1e21_V_per_m2": null}, "Pd": {"Vzz_1e21_V_per_m2": 4.66, "asymmetry": 0.7, "isotope": "105Pd", "quadrupole_coupling_size_MHz": 74.3, "highest_NQR_line_MHz": 20.7}, "Al1": {"Vzz_1e21_V_per_m2": 1.88, "asymmetry": 0.34, "Vzz_axis": "along c", "isotope": "27Al", "quadrupole_coupling_size_MHz": 6.68, "highest_NQR_line_MHz": 1.96}, "Al2": {"Vzz_1e21_V_per_m2": 2.59, "asymmetry": 0.72, "Vzz_axis": "at right angles to c", "isotope": "27Al", "quadrupole_coupling_size_MHz": 9.18, "highest_NQR_line_MHz": 2.54}}}, "ground_state": {"method": "r²SCAN", "program": "our DFT code", "energy_above_hull_meV_per_atom": 0, "magnetic_order": "antiferromagnetic", "kind_of_order_is_decided_in_this_method": false}, "notes_on_the_results": {"notes": ["In 10²¹ V/m², Vzz comes out as +22.1 (asymmetry 0.20) at Yb1 and +1.33 (asymmetry 0.88) at Yb2. That isn't given as a value, since the f shell may be partly filled, and this calculation can't be relied on for which of its orbitals are filled.", "By Löwdin's projections, Al1's p orbital along the axis of Vzz holds 0.69 electrons, and the two across it 0.82 each on average; Al2's p orbital along the axis of Vzz holds 0.70 electrons, and the two across it 0.79 each on average. These counts move charge from anions to cations, so they compare only between sites with like neighbours, and to about 0.03 electron. In our tests an imbalance of under 0.2 electron followed the gradient poorly.", "At Pd, a coarser mesh of k-points may change the gradient by up to a quarter, or by 0.04 × 10²¹ V/m² where it is small.", "The gradients are those of the magnetic state, whose order, uneven filling of the orbitals or slight distortion can give a site a gradient or an asymmetry that the structure's symmetry forbids. Where it makes a site's atoms differ, the largest is given. Vzz runs from +4.43 to +4.66 at Pd. An NQR line leaves out the hyperfine field of that order, which would split it.", "Where the asymmetry is near 1, Vzz's sign and axis say little.", "The remaining notes are on the crystal's structure and ground state.", "The magnetic order is undecided, since the lowest states are too close to rank with confidence. DFT often gives a metal weak moments that the real one lacks, so this one's may not be real.", "Spin–orbit coupling takes the ground state's density of states at the Fermi level from 1.04 to 1.70 per eV per atom. So large a change may come from a sharp peak, and is then unreliable.", "Spin–orbit coupling takes the ground state's largest spin moment from 0.29 to 0.20 μB."]}, "run_times": {"this_property": ["Our DFT code, r²SCAN single point with electric field gradients, with its SCF unconverged (36 atoms, 180 k-points, spin-polarised): 7.6 min on 16 vCPUs (AMD EPYC).", "Our DFT code, r²SCAN single point with electric field gradients (36 atoms, 180 k-points, spin-polarised): 17 min on 32 vCPUs (AMD EPYC).", "Our DFT code, r²SCAN single point with electric field gradients (36 atoms, 96 k-points, spin-polarised): 33 min on 16 vCPUs (AMD EPYC).", "Our DFT code, r²SCAN single point, with its SCF unconverged (36 atoms, 216 k-points, spin-polarised): 8.4 min on 16 vCPUs (AMD EPYC).", "Our DFT code, r²SCAN single point (36 atoms, 216 k-points, spin-polarised): 2.5 h on 32 vCPUs (AMD EPYC).", "Together these used 102 vCPU-hours."]}}